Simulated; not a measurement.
{"formula": "Sr3Ca4Bi4", "space_group": "Immm", "property": "magnetic moments under pressure", "method": {"name": "r²SCAN+rVV10, from cells of slightly less and more volume with the shape and atoms relaxed, at 0 K", "program": "dft", "known_error": "In our tests of r²SCAN on three strongly magnetic metals, the net moment's fall with pressure was within 12% of the measured one in two of them, but three times too small in YFe₂, and in 29 crystals whose d ln m/d ln V was 1 or more, another meta-GGA found no magnetic order in half, and typically differed by a factor of two in the rest."}, "notes": ["The values leave out spin–orbit coupling."], "caution": "The crystal's structure or ground state is in some doubt; see the notes after the results.", "structure": {"cell": {"a": 4.698, "b": 9.695, "c": 17.208}, "sites": [["Sr", "2a", 0, 0, 0], ["Sr", "4j", 0.5, 0, 0.3955], ["Ca", "8l", 0, 0.3023, 0.3254], ["Bi", "4h", 0, 0.2218, 0.5], ["Bi", "4i", 0, 0, 0.2354]], "relaxed_in": "r²SCAN+rVV10", "starting_structure": "a calculated one from the Alexandria database"}, "values": {"log_moment_slope_with_log_volume": -0.06, "hydrostatic_bulk_modulus_GPa": 33.0}, "ground_state": {"method": "r²SCAN+rVV10", "program": "dft", "energy_above_hull_meV_per_atom": 102, "magnetic_order": "ferromagnetic", "kind_of_order_is_decided_in_this_method": false}, "notes_on_the_results": {"notes": ["With 2% less and more volume (steps of 0.02 in ln V), and the shape and atoms relaxed, in the same magnetic order, the pressure changes by +0.69 and −0.63 GPa, which is a bulk modulus of 33.0 GPa. Each 1% of volume changes a by 0.35%, b by 0.33% and c by 0.32%.", "The integral of the spin density's size, which is 0.20 μB per atom, changes by +0.13% when squeezed and by −0.09% when stretched, so d ln m/d ln V is −0.06. The net moment changes by +0.003 and −0.002 μB per formula unit.", "The remaining notes are on the crystal's structure and ground state.", "DFT often gives a metal weak moments that the real one lacks, so this one's may not be real."]}, "run_times": {"this_property": ["r²SCAN+rVV10 relaxation in a fixed cell, 6 runs (11 atoms, 225 k-points, spin-polarised): from 36 s (1 step) to 1.8 min (2 steps) on 16 vCPUs (Intel Xeon), summing to 6.2 min."]}}